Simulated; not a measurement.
{"material": "amorphous Ho₀.₆Hf₀.₄O₁.₇ on GaN", "family": "amorphous insulators on GaN and silicon carbide", "design": {"channel": "GaN", "host": "Ho", "guest": "Hf", "share": 0.4, "nitrogen": 0}, "what": "one periodic stack of amorphous Ho₀.₆Hf₀.₄O₁.₇ and GaN(0001), with two interfaces", "formula": "Ga120Hf16Ho24H18N120O77", "method": "Quenched from the melt with the learned potential PET-MAD, and partly relaxed in r²SCAN (our DFT code) with the channel's inner planes held. The barriers use this stack's line-up, HSE06 edges for the channel, and dielectric-dependent PBE0 edges for the vibrating glass. The channel is two mirrored halves, whose backs are capped with hydrogen and face each other across a gap.", "check_against_measurements": {"summary": "Barriers for holes were compared with 18 photoemission values from three groups, mostly of simple oxides on GaN. A change of insulator within one group's values was 0.63 eV off, against 1.03 eV for predicting no change, but among the metal oxides alone it was hardly better than predicting no change. Barriers for electrons failed the same check (1.6 eV off, no better than no change), and oxynitrides, the interface's own dipole and the other properties are unchecked.", "properties": {"barrier for holes": {"bar": "missed, with an error in a change of 0.63 eV, where 0.5 was allowed and predicting no change gives 1.03", "least_change_taken_as_resolved": "0.65 eV"}}, "failed": {"barrier for electrons": "an error in a change of 1.63 eV, against a bar of 0.50 and 1.60 for predicting no change"}}, "known_limit": "Against 12 measured cases on GaN and SiC, ten of this method's conduction edges were within about 0.8 eV, as often high as low. MgO's was about 3 eV too low, and that of an oxide of Al and Ti 1.5 eV too high. So a change in the barrier for electrons between insulators was no better than predicting none. Where our DFT code holds a lanthanide's 4f shell in the core, it uses pslibrary's PAW files with an added f projector. That projector was set by agreement with VASP, so a repeat in VASP isn't wholly independent.", "caveats": ["The learned potential treated Ho as Y. DFT has Ho with its 4f shell in the core, so the edges leave out any 4f levels.", "By our own rule, a cell is partly crystallised if its cations' strongest Bragg peak is over half a perfect crystal's. Glassy ones have 0.15 to 0.4 of it, and some lie between.", "The hybrid's gaps of these glasses can miss those of real films by about 2 eV either way. Silica's is 9.9 eV against a measured 8.9 (Afanas'ev and Stesmans, 2000), and MgO's barriers on GaN are 2.3 eV for holes and 0.1 for electrons, against a measured 1.2 and 2.8 (Supardan and colleagues, 2019)."], "quench_ps": 13.8, "partly_crystallised": false, "strongest_bragg_peak_of_the_cations": 0.38, "barriers_ev": {"electrons": 1.44, "holes": 1.42}, "r2scan_gap_at_one_k_point_ev": 2.392, "largest_force_left_ev_angstrom": 0.06, "structure_from_learned_potential": {"lattice_angstrom": [[9.567, 5.524, 0.0], [-9.567, 5.524, 0.0], [0.0, 0.0, 45.641]], "sites_fractional": [["Ga", 0.9998, 0.5064, 0.6168], ["Ga", 0.1655, 0.8388, 0.6174], ["Ga", 0.0001, 0.014, 0.6151], ["Ga", 0.1667, 0.3438, 0.6149], ["Ga", 0.3381, 0.6731, 0.6156], ["Ga", 0.3306, 0.1685, 0.6124], ["Ga", 0.4965, 0.4978, 0.6124], ["Ga", 0.6669, 0.8374, 0.6127], ["Ga", 0.499, 0.0028, 0.6141], ["Ga", 0.6608, 0.3312, 0.6167], ["Ga", 0.8287, 0.6671, 0.6155], ["Ga", 0.8289, 0.1709, 0.614], ["N", 0.1669, 0.6723, 0.6024], ["N", 0.3301, 0.9995, 0.6005], ["N", 0.1655, 0.176, 0.6003], ["N", 0.3325, 0.505, 0.6001], ["N", 0.4999, 0.837, 0.6], ["N", 0.4994, 0.3331, 0.5995], ["N", 0.6655, 0.6678, 0.6004], ["N", 0.8326, 0.0055, 0.5999], ["N", 0.6634, 0.1693, 0.6001], ["N", 0.8319, 0.5024, 0.6022], ["N", 0.9968, 0.8389, 0.6031], ["N", 0.9984, 0.3398, 0.6015], ["Ga", 0.1667, 0.6676, 0.559], ["Ga", 0.3327, 0.9991, 0.5579], ["Ga", 0.1663, 0.1681, 0.5577], ["Ga", 0.3327, 0.5006, 0.5576], ["Ga", 0.4994, 0.8336, 0.5576], ["Ga", 0.5007, 0.333, 0.5574], ["Ga", 0.6671, 0.6667, 0.5576], ["Ga", 0.8336, 0.0009, 0.5575], ["Ga", 0.6661, 0.1672, 0.5578], ["Ga", 0.8332, 0.4998, 0.5588], ["Ga", 0.9999, 0.8342, 0.559], ["Ga", 1.0, 0.3345, 0.5583], ["N", 0.0, 0.5, 0.5438], ["N", 0.1667, 0.8333, 0.5438], ["N", 0.0, 0.0, 0.5438], ["N", 0.1667, 0.3333, 0.5438], ["N", 0.3333, 0.6667, 0.5438], ["N", 0.3333, 0.1667, 0.5438], ["N", 0.5, 0.5, 0.5438], ["N", 0.6667, 0.8333, 0.5438], ["N", 0.5, 0.0, 0.5438], ["N", 0.6667, 0.3333, 0.5438], ["N", 0.8333, 0.6667, 0.5438], ["N", 0.8333, 0.1667, 0.5438], ["Ga", 0.0, 0.5, 0.5009], ["Ga", 0.1667, 0.8333, 0.5009], ["Ga", 0.0, 0.0, 0.5009], ["Ga", 0.1667, 0.3333, 0.5009], ["Ga", 0.3333, 0.6667, 0.5009], ["Ga", 0.3333, 0.1667, 0.5009], ["Ga", 0.5, 0.5, 0.5009], ["Ga", 0.6667, 0.8333, 0.5009], ["Ga", 0.5, 0.0, 0.5009], ["Ga", 0.6667, 0.3333, 0.5009], ["Ga", 0.8333, 0.6667, 0.5009], ["Ga", 0.8333, 0.1667, 0.5009], ["N", 0.1667, 0.6667, 0.4869], ["N", 0.3333, 1.0, 0.4869], ["N", 0.1667, 0.1667, 0.4869], ["N", 0.3333, 0.5, 0.4869], ["N", 0.5, 0.8333, 0.4869], ["N", 0.5, 0.3333, 0.4869], ["N", 0.6667, 0.6667, 0.4869], ["N", 0.8333, 1.0, 0.4869], ["N", 0.6667, 0.1667, 0.4869], ["N", 0.8333, 0.5, 0.4869], ["N", 0.0, 0.8333, 0.4869], ["N", 1.0, 0.3333, 0.4869], ["Ga", 0.1667, 0.6667, 0.444], ["Ga", 0.3333, 1.0, 0.444], ["Ga", 0.1667, 0.1667, 0.444], ["Ga", 0.3333, 0.5, 0.444], ["Ga", 0.5, 0.8333, 0.444], ["Ga", 0.5, 0.3333, 0.444], ["Ga", 0.6667, 0.6667, 0.444], ["Ga", 0.8333, 1.0, 0.444], ["Ga", 0.6667, 0.1667, 0.444], ["Ga", 0.8333, 0.5, 0.444], ["Ga", 0.0, 0.8333, 0.444], ["Ga", 1.0, 0.3333, 0.444], ["N", 0.0, 0.5, 0.43], ["N", 0.1667, 0.8333, 0.43], ["N", 0.0, 0.0, 0.43], ["N", 0.1667, 0.3333, 0.43], ["N", 0.3333, 0.6667, 0.43], ["N", 0.3333, 0.1667, 0.43], ["N", 0.5, 0.5, 0.43], ["N", 0.6667, 0.8333, 0.43], ["N", 0.5, 0.0, 0.43], ["N", 0.6667, 0.3333, 0.43], ["N", 0.8333, 0.6667, 0.43], ["N", 0.8333, 0.1667, 0.43], ["Ga", 0.0, 0.5, 0.3871], ["Ga", 0.1667, 0.8333, 0.3871], ["Ga", 0.0, 0.0, 0.3871], ["Ga", 0.1667, 0.3333, 0.3871], ["Ga", 0.3333, 0.6667, 0.3871], ["Ga", 0.3333, 0.1667, 0.3871], ["Ga", 0.5, 0.5, 0.3871], ["Ga", 0.6667, 0.8333, 0.3871], ["Ga", 0.5, 0.0, 0.3871], ["Ga", 0.6667, 0.3333, 0.3871], ["Ga", 0.8333, 0.6667, 0.3871], ["Ga", 0.8333, 0.1667, 0.3871], ["N", 0.1667, 0.6667, 0.3731], ["N", 0.3333, 1.0, 0.3731], ["N", 0.1667, 0.1667, 0.3731], ["N", 0.3333, 0.5, 0.3731], ["N", 0.5, 0.8333, 0.3731], ["N", 0.5, 0.3333, 0.3731], ["N", 0.6667, 0.6667, 0.3731], ["N", 0.8333, 1.0, 0.3731], ["N", 0.6667, 0.1667, 0.3731], ["N", 0.8333, 0.5, 0.3731], ["N", 0.0, 0.8333, 0.3731], ["N", 1.0, 0.3333, 0.3731], ["H", 0.3333, 1.0, 0.3508], ["H", 0.1667, 0.1667, 0.3508], ["H", 0.3333, 0.5, 0.3508], ["H", 0.5, 0.8333, 0.3508], ["H", 0.6667, 0.6667, 0.3508], ["H", 0.6667, 0.1667, 0.3508], ["H", 0.8333, 0.5, 0.3508], ["H", 0.0, 0.8333, 0.3508], ["H", 1.0, 0.3333, 0.3508], ["Ga", 0.9998, 0.4965, 0.0015], ["Ga", 0.165, 0.8258, 0.0002], ["Ga", 0.9974, 0.9916, 0.9986], ["Ga", 0.1694, 0.3309, 0.0005], ["Ga", 0.3314, 0.6565, 0.9973], ["Ga", 0.3361, 0.1598, 0.9995], ["Ga", 0.5038, 0.4907, 0.0009], ["Ga", 0.6563, 0.8154, 0.999], ["Ga", 0.4998, 0.9895, 0.0003], ["Ga", 0.6697, 0.3224, 0.0012], ["Ga", 0.8346, 0.6595, 0.9995], ["Ga", 0.8365, 0.1625, 0.0022], ["N", 0.1698, 0.662, 0.0139], ["N", 0.3334, 0.993, 0.0133], ["N", 0.167, 0.1598, 0.0128], ["N", 0.3372, 0.4948, 0.0139], ["N", 0.4957, 0.822, 0.0137], ["N", 0.5012, 0.3235, 0.0144], ["N", 0.6688, 0.6582, 0.0145], ["N", 0.8278, 0.9879, 0.0126], ["N", 0.6656, 0.1553, 0.0153], ["N", 0.8314, 0.4931, 0.0146], ["N", 0.0002, 0.8284, 0.014], ["N", 0.0031, 0.3309, 0.015], ["Ga", 0.1681, 0.6665, 0.0566], ["Ga", 0.3335, 0.9993, 0.0566], ["Ga", 0.1667, 0.1656, 0.0562], ["Ga", 0.3339, 0.5001, 0.0566], ["Ga", 0.4993, 0.8313, 0.0564], ["Ga", 0.5, 0.3321, 0.057], ["Ga", 0.6672, 0.6658, 0.0569], ["Ga", 0.8324, 0.9975, 0.0563], ["Ga", 0.6663, 0.1652, 0.0574], ["Ga", 0.833, 0.4996, 0.0571], ["Ga", 0.0001, 0.8329, 0.0566], ["Ga", 0.0007, 0.3334, 0.0574], ["N", 0.0, 0.5, 0.0709], ["N", 0.1667, 0.8333, 0.0709], ["N", 0.0, 0.0, 0.0709], ["N", 0.1667, 0.3333, 0.0709], ["N", 0.3333, 0.6667, 0.0709], ["N", 0.3333, 0.1667, 0.0709], ["N", 0.5, 0.5, 0.0709], ["N", 0.6667, 0.8333, 0.0709], ["N", 0.5, 0.0, 0.0709], ["N", 0.6667, 0.3333, 0.0709], ["N", 0.8333, 0.6667, 0.0709], ["N", 0.8333, 0.1667, 0.0709], ["Ga", 0.0, 0.5, 0.1138], ["Ga", 0.1667, 0.8333, 0.1138], ["Ga", 0.0, 0.0, 0.1138], ["Ga", 0.1667, 0.3333, 0.1138], ["Ga", 0.3333, 0.6667, 0.1138], ["Ga", 0.3333, 0.1667, 0.1138], ["Ga", 0.5, 0.5, 0.1138], ["Ga", 0.6667, 0.8333, 0.1138], ["Ga", 0.5, 0.0, 0.1138], ["Ga", 0.6667, 0.3333, 0.1138], ["Ga", 0.8333, 0.6667, 0.1138], ["Ga", 0.8333, 0.1667, 0.1138], ["N", 0.1667, 0.6667, 0.1278], ["N", 0.3333, 1.0, 0.1278], ["N", 0.1667, 0.1667, 0.1278], ["N", 0.3333, 0.5, 0.1278], ["N", 0.5, 0.8333, 0.1278], ["N", 0.5, 0.3333, 0.1278], ["N", 0.6667, 0.6667, 0.1278], ["N", 0.8333, 1.0, 0.1278], ["N", 0.6667, 0.1667, 0.1278], ["N", 0.8333, 0.5, 0.1278], ["N", 0.0, 0.8333, 0.1278], ["N", 1.0, 0.3333, 0.1278], ["Ga", 0.1667, 0.6667, 0.1707], ["Ga", 0.3333, 1.0, 0.1707], ["Ga", 0.1667, 0.1667, 0.1707], ["Ga", 0.3333, 0.5, 0.1707], ["Ga", 0.5, 0.8333, 0.1707], ["Ga", 0.5, 0.3333, 0.1707], ["Ga", 0.6667, 0.6667, 0.1707], ["Ga", 0.8333, 1.0, 0.1707], ["Ga", 0.6667, 0.1667, 0.1707], ["Ga", 0.8333, 0.5, 0.1707], ["Ga", 0.0, 0.8333, 0.1707], ["Ga", 1.0, 0.3333, 0.1707], ["N", 0.0, 0.5, 0.1847], ["N", 0.1667, 0.8333, 0.1847], ["N", 0.0, 0.0, 0.1847], ["N", 0.1667, 0.3333, 0.1847], ["N", 0.3333, 0.6667, 0.1847], ["N", 0.3333, 0.1667, 0.1847], ["N", 0.5, 0.5, 0.1847], ["N", 0.6667, 0.8333, 0.1847], ["N", 0.5, 0.0, 0.1847], ["N", 0.6667, 0.3333, 0.1847], ["N", 0.8333, 0.6667, 0.1847], ["N", 0.8333, 0.1667, 0.1847], ["Ga", 0.0, 0.5, 0.2276], ["Ga", 0.1667, 0.8333, 0.2276], ["Ga", 0.0, 0.0, 0.2276], ["Ga", 0.1667, 0.3333, 0.2276], ["Ga", 0.3333, 0.6667, 0.2276], ["Ga", 0.3333, 0.1667, 0.2276], ["Ga", 0.5, 0.5, 0.2276], ["Ga", 0.6667, 0.8333, 0.2276], ["Ga", 0.5, 0.0, 0.2276], ["Ga", 0.6667, 0.3333, 0.2276], ["Ga", 0.8333, 0.6667, 0.2276], ["Ga", 0.8333, 0.1667, 0.2276], ["N", 0.1667, 0.6667, 0.2416], ["N", 0.3333, 1.0, 0.2416], ["N", 0.1667, 0.1667, 0.2416], ["N", 0.3333, 0.5, 0.2416], ["N", 0.5, 0.8333, 0.2416], ["N", 0.5, 0.3333, 0.2416], ["N", 0.6667, 0.6667, 0.2416], ["N", 0.8333, 1.0, 0.2416], ["N", 0.6667, 0.1667, 0.2416], ["N", 0.8333, 0.5, 0.2416], ["N", 0.0, 0.8333, 0.2416], ["N", 1.0, 0.3333, 0.2416], ["H", 0.3333, 1.0, 0.264], ["H", 0.1667, 0.1667, 0.264], ["H", 0.3333, 0.5, 0.264], ["H", 0.5, 0.8333, 0.264], ["H", 0.6667, 0.6667, 0.264], ["H", 0.6667, 0.1667, 0.264], ["H", 0.8333, 0.5, 0.264], ["H", 0.0, 0.8333, 0.264], ["H", 1.0, 0.3333, 0.264], ["O", 0.1686, 0.3718, 0.6568], ["O", 0.6611, 0.33, 0.6564], ["O", 0.6615, 0.9538, 0.8651], ["Hf", 0.915, 0.5846, 0.8134], ["O", 0.4993, 0.756, 0.8198], ["Ho", 0.5888, 0.4903, 0.8743], ["O", 0.1806, 0.7974, 0.8995], ["O", 0.4085, 0.3855, 0.9091], ["Hf", 0.677, 0.1117, 0.9366], ["O", 0.3149, 0.1598, 0.652], ["O", 0.5874, 0.4992, 0.7837], ["O", 0.8554, 0.6727, 0.9593], ["Hf", 0.0693, 0.8792, 0.876], ["O", 0.2141, 0.059, 0.9002], ["Hf", 0.1838, 0.5547, 0.6808], ["O", 0.4387, 0.3301, 0.8455], ["Hf", 0.5463, 0.7522, 0.8662], ["O", 0.9926, 0.4897, 0.842], ["Ho", 0.8072, 0.8238, 0.9327], ["O", 0.0341, 0.8506, 0.7223], ["Ho", 0.9785, 0.866, 0.6774], ["O", 0.3777, 0.8614, 0.7774], ["O", 0.846, 0.1924, 0.9624], ["O", 0.8157, 0.6627, 0.6586], ["O", 0.4348, 0.1534, 0.7762], ["O", 0.1611, 0.8189, 0.9591], ["O", 0.0898, 0.1987, 0.8276], ["Ho", 0.8188, 0.7004, 0.7413], ["O", 0.3713, 0.6502, 0.8906], ["O", 0.6185, 0.7515, 0.9597], ["O", 0.6933, 0.0734, 0.7712], ["O", 0.0095, 0.5226, 0.6589], ["O", 0.055, 0.4015, 0.7134], ["Ho", 0.8616, 0.3447, 0.7495], ["Hf", 0.6514, 0.6961, 0.801], ["Hf", 0.7816, 0.9754, 0.7467], ["O", 0.3311, 0.6286, 0.9571], ["O", 0.4887, 0.4841, 0.6523], ["O", 0.6614, 0.2894, 0.9614], ["Hf", 0.5369, 0.3197, 0.9343], ["O", 0.819, 0.1689, 0.654], ["Ho", 0.351, 0.0256, 0.6801], ["O", 0.1582, 0.8588, 0.6582], ["O", 0.5542, 0.9286, 0.7219], ["O", 0.6925, 0.4297, 0.906], ["Ho", 0.8051, 0.4769, 0.6836], ["Ho", 0.9964, 0.9547, 0.8093], ["O", 0.0106, 0.5215, 0.9036], ["Hf", 0.2954, 0.674, 0.8033], ["Ho", 0.4344, 0.7111, 0.7353], ["Ho", 0.3267, 0.3219, 0.6791], ["O", 0.9536, 0.9762, 0.8705], ["O", 0.1418, 0.2125, 0.7138], ["Hf", 0.1917, 0.3785, 0.7441], ["Hf", 0.8672, 0.0932, 0.8817], ["O", 0.1587, 0.9332, 0.7824], ["O", 0.7998, 0.3973, 0.7912], ["Hf", 0.4588, 0.5912, 0.9344], ["Ho", 0.0128, 0.36, 0.9346], ["O", 0.9259, 0.7526, 0.9054], ["Hf", 0.511, 0.0549, 0.7495], ["Ho", 0.6672, 0.023, 0.8191], ["O", 0.2957, 0.2966, 0.7614], ["Ho", 0.5741, 0.3191, 0.8117], ["Ho", 0.6178, 0.6548, 0.6786], ["Ho", 0.6626, 0.9955, 0.6788], ["O", 0.9946, 0.7562, 0.841], ["O", 0.6599, 0.5328, 0.7124], ["O", 0.7794, 0.9086, 0.8081], ["O", 0.5286, 0.1442, 0.9144], ["O", 0.9985, 0.515, 0.9614], ["O", 0.9622, 0.0077, 0.7616], ["O", 0.8535, 0.207, 0.8443], ["O", 0.6378, 0.7615, 0.7589], ["O", 0.6159, 0.684, 0.9022], ["Hf", 0.3167, 0.9739, 0.8118], ["O", 0.0941, 0.6343, 0.7894], ["O", 0.0688, 0.2333, 0.899], ["O", 0.3018, 0.567, 0.7679], ["O", 0.3218, 0.9667, 0.7283], ["O", 0.2238, 0.5077, 0.8311], ["O", 0.8218, 0.2352, 0.9049], ["O", 0.0029, 0.0452, 0.6556], ["O", 0.4986, 0.0003, 0.6548], ["O", 0.5164, 0.0972, 0.8253], ["O", 0.0311, 0.3272, 0.7752], ["O", 0.9128, 0.5595, 0.7321], ["Ho", 0.8256, 0.3864, 0.875], ["O", 0.8256, 0.1243, 0.7169], ["Ho", 0.1961, 0.0792, 0.7437], ["Ho", 0.2348, 0.2164, 0.8634], ["O", 0.5097, 0.4688, 0.9603], ["O", 0.2809, 0.8007, 0.8353], ["O", 0.345, 0.671, 0.6558], ["O", 0.3459, 0.1566, 0.9573], ["O", 0.6697, 0.8371, 0.653], ["Ho", 0.9888, 0.21, 0.6832], ["Hf", 0.008, 0.668, 0.9344], ["Hf", 0.0369, 0.3398, 0.8193], ["O", 0.6418, 0.2504, 0.7333], ["O", 0.3834, 0.2112, 0.7101], ["O", 0.5033, 0.9754, 0.9594], ["O", 0.3593, 0.511, 0.7109], ["O", 0.1644, 0.3314, 0.9601], ["O", 0.849, 0.7138, 0.791], ["Ho", 0.1659, 0.1659, 0.9357], ["O", 0.6365, 0.6604, 0.8448], ["O", 0.2046, 0.0228, 0.84], ["Ho", 0.5133, 0.3604, 0.7433], ["O", 0.2446, 0.6911, 0.7138], ["Ho", 0.3287, 0.9685, 0.9295], ["Ho", 0.1823, 0.6341, 0.8708], ["Ho", 0.144, 0.7562, 0.746], ["O", 0.7779, 0.8434, 0.7094], ["O", 0.7367, 0.4687, 0.8427], ["O", 0.993, 0.9924, 0.9579], ["O", 0.758, 0.9907, 0.9185]]}, "structure_after_r2scan": {"lattice_angstrom": [[9.567, 5.524, 0.0], [-9.567, 5.524, 0.0], [0.0, 0.0, 45.641]], "sites_fractional": [["Ga", 0.0009, 0.5075, 0.6172], ["Ga", 0.1661, 0.8405, 0.6176], ["Ga", 0.9999, 0.0142, 0.6156], ["Ga", 0.1677, 0.3447, 0.6153], ["Ga", 0.3366, 0.674, 0.6152], ["Ga", 0.3314, 0.1705, 0.6129], ["Ga", 0.4973, 0.5002, 0.6129], ["Ga", 0.6665, 0.8387, 0.6135], ["Ga", 0.4998, 0.0047, 0.6144], ["Ga", 0.6626, 0.3339, 0.6167], ["Ga", 0.8305, 0.6687, 0.6156], ["Ga", 0.8303, 0.1727, 0.6144], ["N", 0.1662, 0.6737, 0.6023], ["N", 0.331, 0.0016, 0.6008], ["N", 0.1656, 0.1766, 0.6006], ["N", 0.3331, 0.5062, 0.6002], ["N", 0.5003, 0.8387, 0.6003], ["N", 0.5002, 0.3355, 0.5999], ["N", 0.6667, 0.6699, 0.6009], ["N", 0.8326, 0.0064, 0.6003], ["N", 0.6645, 0.1712, 0.6003], ["N", 0.8336, 0.5043, 0.6023], ["N", 0.9975, 0.8402, 0.6031], ["N", 0.9997, 0.3413, 0.6017], ["Ga", 0.1663, 0.6677, 0.559], ["Ga", 0.3329, 0.9994, 0.5581], ["Ga", 0.1663, 0.1682, 0.5579], ["Ga", 0.3329, 0.5006, 0.5578], ["Ga", 0.4997, 0.8339, 0.5578], ["Ga", 0.5008, 0.3334, 0.5577], ["Ga", 0.6671, 0.6671, 0.5579], ["Ga", 0.8336, 0.001, 0.5579], ["Ga", 0.6662, 0.1674, 0.558], ["Ga", 0.8335, 0.5002, 0.5588], ["Ga", 1.0, 0.8344, 0.559], ["Ga", 0.0002, 0.3348, 0.5585], ["N", 0.0, 0.5, 0.5438], ["N", 0.1667, 0.8333, 0.5438], ["N", 0.0, 0.0, 0.5438], ["N", 0.1667, 0.3333, 0.5438], ["N", 0.3333, 0.6667, 0.5438], ["N", 0.3333, 0.1667, 0.5438], ["N", 0.5, 0.5, 0.5438], ["N", 0.6667, 0.8333, 0.5438], ["N", 0.5, 0.0, 0.5438], ["N", 0.6667, 0.3333, 0.5438], ["N", 0.8333, 0.6667, 0.5438], ["N", 0.8333, 0.1667, 0.5438], ["Ga", 0.0, 0.5, 0.5009], ["Ga", 0.1667, 0.8333, 0.5009], ["Ga", 0.0, 0.0, 0.5009], ["Ga", 0.1667, 0.3333, 0.5009], ["Ga", 0.3333, 0.6667, 0.5009], ["Ga", 0.3333, 0.1667, 0.5009], ["Ga", 0.5, 0.5, 0.5009], ["Ga", 0.6667, 0.8333, 0.5009], ["Ga", 0.5, 0.0, 0.5009], ["Ga", 0.6667, 0.3333, 0.5009], ["Ga", 0.8333, 0.6667, 0.5009], ["Ga", 0.8333, 0.1667, 0.5009], ["N", 0.1667, 0.6667, 0.4869], ["N", 0.3333, 1.0, 0.4869], ["N", 0.1667, 0.1667, 0.4869], ["N", 0.3333, 0.5, 0.4869], ["N", 0.5, 0.8333, 0.4869], ["N", 0.5, 0.3333, 0.4869], ["N", 0.6667, 0.6667, 0.4869], ["N", 0.8333, 1.0, 0.4869], ["N", 0.6667, 0.1667, 0.4869], ["N", 0.8333, 0.5, 0.4869], ["N", 0.0, 0.8333, 0.4869], ["N", 1.0, 0.3333, 0.4869], ["Ga", 0.1667, 0.6667, 0.444], ["Ga", 0.3333, 1.0, 0.444], ["Ga", 0.1667, 0.1667, 0.444], ["Ga", 0.3333, 0.5, 0.444], ["Ga", 0.5, 0.8333, 0.444], ["Ga", 0.5, 0.3333, 0.444], ["Ga", 0.6667, 0.6667, 0.444], ["Ga", 0.8333, 1.0, 0.444], ["Ga", 0.6667, 0.1667, 0.444], ["Ga", 0.8333, 0.5, 0.444], ["Ga", 0.0, 0.8333, 0.444], ["Ga", 1.0, 0.3333, 0.444], ["N", 0.0, 0.5, 0.43], ["N", 0.1667, 0.8333, 0.43], ["N", 0.0, 0.0, 0.43], ["N", 0.1667, 0.3333, 0.43], ["N", 0.3333, 0.6667, 0.43], ["N", 0.3333, 0.1667, 0.43], ["N", 0.5, 0.5, 0.43], ["N", 0.6667, 0.8333, 0.43], ["N", 0.5, 0.0, 0.43], ["N", 0.6667, 0.3333, 0.43], ["N", 0.8333, 0.6667, 0.43], ["N", 0.8333, 0.1667, 0.43], ["Ga", 0.0, 0.5, 0.3871], ["Ga", 0.1667, 0.8333, 0.3871], ["Ga", 0.0, 0.0, 0.3871], ["Ga", 0.1667, 0.3333, 0.3871], ["Ga", 0.3333, 0.6667, 0.3871], ["Ga", 0.3333, 0.1667, 0.3871], ["Ga", 0.5, 0.5, 0.3871], ["Ga", 0.6667, 0.8333, 0.3871], ["Ga", 0.5, 0.0, 0.3871], ["Ga", 0.6667, 0.3333, 0.3871], ["Ga", 0.8333, 0.6667, 0.3871], ["Ga", 0.8333, 0.1667, 0.3871], ["N", 0.1667, 0.6667, 0.3731], ["N", 0.3333, 1.0, 0.3731], ["N", 0.1667, 0.1667, 0.3731], ["N", 0.3333, 0.5, 0.3731], ["N", 0.5, 0.8333, 0.3731], ["N", 0.5, 0.3333, 0.3731], ["N", 0.6667, 0.6667, 0.3731], ["N", 0.8333, 1.0, 0.3731], ["N", 0.6667, 0.1667, 0.3731], ["N", 0.8333, 0.5, 0.3731], ["N", 0.0, 0.8333, 0.3731], ["N", 1.0, 0.3333, 0.3731], ["H", 0.3333, 1.0, 0.3508], ["H", 0.1667, 0.1667, 0.3508], ["H", 0.3333, 0.5, 0.3508], ["H", 0.5, 0.8333, 0.3508], ["H", 0.6667, 0.6667, 0.3508], ["H", 0.6667, 0.1667, 0.3508], ["H", 0.8333, 0.5, 0.3508], ["H", 0.0, 0.8333, 0.3508], ["H", 1.0, 0.3333, 0.3508], ["Ga", 0.0001, 0.499, 0.0011], ["Ga", 0.1659, 0.8283, 1.0], ["Ga", 0.9976, 0.9935, 0.9983], ["Ga", 0.1692, 0.3327, 0.0001], ["Ga", 0.3319, 0.6581, 0.9969], ["Ga", 0.3365, 0.1622, 0.999], ["Ga", 0.5037, 0.493, 0.0004], ["Ga", 0.6569, 0.8172, 0.9987], ["Ga", 0.5005, 0.9916, 0.9998], ["Ga", 0.6694, 0.325, 0.0009], ["Ga", 0.8353, 0.6621, 0.9993], ["Ga", 0.8367, 0.1655, 0.0017], ["N", 0.1703, 0.6641, 0.0136], ["N", 0.3345, 0.9956, 0.013], ["N", 0.1673, 0.1617, 0.0125], ["N", 0.3374, 0.4965, 0.0137], ["N", 0.4962, 0.8239, 0.0133], ["N", 0.5012, 0.3258, 0.014], ["N", 0.6689, 0.66, 0.0142], ["N", 0.8283, 0.9906, 0.0122], ["N", 0.6659, 0.1578, 0.0149], ["N", 0.8321, 0.4953, 0.0143], ["N", 0.001, 0.8306, 0.0139], ["N", 0.0033, 0.3331, 0.0147], ["Ga", 0.1681, 0.6667, 0.0565], ["Ga", 0.3336, 0.9996, 0.0564], ["Ga", 0.1668, 0.1659, 0.0561], ["Ga", 0.334, 0.5003, 0.0564], ["Ga", 0.4992, 0.8316, 0.0562], ["Ga", 0.5, 0.3324, 0.0568], ["Ga", 0.6673, 0.666, 0.0567], ["Ga", 0.8323, 0.9979, 0.056], ["Ga", 0.6662, 0.1653, 0.0572], ["Ga", 0.833, 0.4999, 0.0569], ["Ga", 0.0001, 0.8331, 0.0565], ["Ga", 0.0008, 0.3339, 0.0572], ["N", 0.0, 0.5, 0.0709], ["N", 0.1667, 0.8333, 0.0709], ["N", 0.0, 0.0, 0.0709], ["N", 0.1667, 0.3333, 0.0709], ["N", 0.3333, 0.6667, 0.0709], ["N", 0.3333, 0.1667, 0.0709], ["N", 0.5, 0.5, 0.0709], ["N", 0.6667, 0.8333, 0.0709], ["N", 0.5, 0.0, 0.0709], ["N", 0.6667, 0.3333, 0.0709], ["N", 0.8333, 0.6667, 0.0709], ["N", 0.8333, 0.1667, 0.0709], ["Ga", 0.0, 0.5, 0.1138], ["Ga", 0.1667, 0.8333, 0.1138], ["Ga", 0.0, 0.0, 0.1138], ["Ga", 0.1667, 0.3333, 0.1138], ["Ga", 0.3333, 0.6667, 0.1138], ["Ga", 0.3333, 0.1667, 0.1138], ["Ga", 0.5, 0.5, 0.1138], ["Ga", 0.6667, 0.8333, 0.1138], ["Ga", 0.5, 0.0, 0.1138], ["Ga", 0.6667, 0.3333, 0.1138], ["Ga", 0.8333, 0.6667, 0.1138], ["Ga", 0.8333, 0.1667, 0.1138], ["N", 0.1667, 0.6667, 0.1278], ["N", 0.3333, 1.0, 0.1278], ["N", 0.1667, 0.1667, 0.1278], ["N", 0.3333, 0.5, 0.1278], ["N", 0.5, 0.8333, 0.1278], ["N", 0.5, 0.3333, 0.1278], ["N", 0.6667, 0.6667, 0.1278], ["N", 0.8333, 1.0, 0.1278], ["N", 0.6667, 0.1667, 0.1278], ["N", 0.8333, 0.5, 0.1278], ["N", 0.0, 0.8333, 0.1278], ["N", 1.0, 0.3333, 0.1278], ["Ga", 0.1667, 0.6667, 0.1707], ["Ga", 0.3333, 1.0, 0.1707], ["Ga", 0.1667, 0.1667, 0.1707], ["Ga", 0.3333, 0.5, 0.1707], ["Ga", 0.5, 0.8333, 0.1707], ["Ga", 0.5, 0.3333, 0.1707], ["Ga", 0.6667, 0.6667, 0.1707], ["Ga", 0.8333, 1.0, 0.1707], ["Ga", 0.6667, 0.1667, 0.1707], ["Ga", 0.8333, 0.5, 0.1707], ["Ga", 0.0, 0.8333, 0.1707], ["Ga", 1.0, 0.3333, 0.1707], ["N", 0.0, 0.5, 0.1847], ["N", 0.1667, 0.8333, 0.1847], ["N", 0.0, 0.0, 0.1847], ["N", 0.1667, 0.3333, 0.1847], ["N", 0.3333, 0.6667, 0.1847], ["N", 0.3333, 0.1667, 0.1847], ["N", 0.5, 0.5, 0.1847], ["N", 0.6667, 0.8333, 0.1847], ["N", 0.5, 0.0, 0.1847], ["N", 0.6667, 0.3333, 0.1847], ["N", 0.8333, 0.6667, 0.1847], ["N", 0.8333, 0.1667, 0.1847], ["Ga", 0.0, 0.5, 0.2276], ["Ga", 0.1667, 0.8333, 0.2276], ["Ga", 0.0, 0.0, 0.2276], ["Ga", 0.1667, 0.3333, 0.2276], ["Ga", 0.3333, 0.6667, 0.2276], ["Ga", 0.3333, 0.1667, 0.2276], ["Ga", 0.5, 0.5, 0.2276], ["Ga", 0.6667, 0.8333, 0.2276], ["Ga", 0.5, 0.0, 0.2276], ["Ga", 0.6667, 0.3333, 0.2276], ["Ga", 0.8333, 0.6667, 0.2276], ["Ga", 0.8333, 0.1667, 0.2276], ["N", 0.1667, 0.6667, 0.2416], ["N", 0.3333, 1.0, 0.2416], ["N", 0.1667, 0.1667, 0.2416], ["N", 0.3333, 0.5, 0.2416], ["N", 0.5, 0.8333, 0.2416], ["N", 0.5, 0.3333, 0.2416], ["N", 0.6667, 0.6667, 0.2416], ["N", 0.8333, 1.0, 0.2416], ["N", 0.6667, 0.1667, 0.2416], ["N", 0.8333, 0.5, 0.2416], ["N", 0.0, 0.8333, 0.2416], ["N", 1.0, 0.3333, 0.2416], ["H", 0.3333, 1.0, 0.264], ["H", 0.1667, 0.1667, 0.264], ["H", 0.3333, 0.5, 0.264], ["H", 0.5, 0.8333, 0.264], ["H", 0.6667, 0.6667, 0.264], ["H", 0.6667, 0.1667, 0.264], ["H", 0.8333, 0.5, 0.264], ["H", 0.0, 0.8333, 0.264], ["H", 1.0, 0.3333, 0.264], ["O", 0.172, 0.3724, 0.6571], ["O", 0.6667, 0.3393, 0.6563], ["O", 0.6657, 0.9574, 0.8648], ["Hf", 0.9235, 0.5909, 0.8131], ["O", 0.5097, 0.7673, 0.8187], ["Ho", 0.5945, 0.4966, 0.8734], ["O", 0.184, 0.8045, 0.8997], ["O", 0.4125, 0.3909, 0.9077], ["Hf", 0.6787, 0.117, 0.9359], ["O", 0.3195, 0.1669, 0.6525], ["O", 0.6019, 0.5075, 0.7828], ["O", 0.8571, 0.6777, 0.9591], ["Hf", 0.0716, 0.885, 0.8761], ["O", 0.2176, 0.0656, 0.9001], ["Hf", 0.1869, 0.5566, 0.6816], ["O", 0.4466, 0.3342, 0.8451], ["Hf", 0.5473, 0.756, 0.8654], ["O", 0.9974, 0.4919, 0.8419], ["Ho", 0.8081, 0.8277, 0.9323], ["O", 0.0435, 0.8569, 0.7231], ["Ho", 0.9816, 0.8675, 0.6787], ["O", 0.3846, 0.868, 0.7766], ["O", 0.8464, 0.1997, 0.962], ["O", 0.8213, 0.6661, 0.659], ["O", 0.448, 0.1648, 0.775], ["O", 0.1639, 0.8251, 0.959], ["O", 0.0996, 0.2062, 0.8279], ["Ho", 0.8259, 0.7009, 0.7418], ["O", 0.372, 0.6577, 0.8895], ["O", 0.6215, 0.7559, 0.9592], ["O", 0.7017, 0.0786, 0.771], ["O", 0.0107, 0.5235, 0.6593], ["O", 0.0561, 0.4011, 0.7138], ["Ho", 0.8704, 0.3517, 0.7495], ["Hf", 0.6617, 0.7041, 0.8006], ["Hf", 0.7901, 0.9787, 0.7471], ["O", 0.3328, 0.631, 0.9568], ["O", 0.492, 0.4929, 0.6529], ["O", 0.66, 0.2949, 0.961], ["Hf", 0.5377, 0.3245, 0.9331], ["O", 0.8238, 0.1725, 0.6544], ["Ho", 0.3522, 0.029, 0.68], ["O", 0.1608, 0.8651, 0.6583], ["O", 0.5614, 0.9314, 0.7219], ["O", 0.6959, 0.4348, 0.9053], ["Ho", 0.8107, 0.4793, 0.6842], ["Ho", 0.0075, 0.9698, 0.808], ["O", 0.0139, 0.5273, 0.9031], ["Hf", 0.304, 0.6813, 0.8028], ["Ho", 0.4391, 0.7144, 0.7349], ["Ho", 0.3337, 0.3291, 0.6798], ["O", 0.9563, 0.981, 0.8697], ["O", 0.1497, 0.2169, 0.7136], ["Hf", 0.1981, 0.3826, 0.744], ["Hf", 0.8707, 0.098, 0.8814], ["O", 0.1701, 0.944, 0.7824], ["O", 0.807, 0.4031, 0.7909], ["Hf", 0.4612, 0.5959, 0.9337], ["Ho", 0.0137, 0.3643, 0.934], ["O", 0.9285, 0.7593, 0.9056], ["Hf", 0.5203, 0.0591, 0.7494], ["Ho", 0.6742, 0.0284, 0.8189], ["O", 0.3077, 0.3053, 0.7605], ["Ho", 0.5836, 0.3273, 0.8114], ["Ho", 0.6303, 0.6595, 0.6791], ["Ho", 0.6656, 0.0017, 0.6789], ["O", 0.0086, 0.7529, 0.8427], ["O", 0.6675, 0.5356, 0.7126], ["O", 0.7888, 0.9175, 0.8068], ["O", 0.529, 0.1487, 0.9138], ["O", 0.001, 0.5194, 0.961], ["O", 0.9758, 0.0209, 0.7618], ["O", 0.8591, 0.21, 0.8438], ["O", 0.6441, 0.7653, 0.7585], ["O", 0.6178, 0.6889, 0.9015], ["Hf", 0.3249, 0.982, 0.8121], ["O", 0.1035, 0.6438, 0.7896], ["O", 0.0708, 0.2363, 0.8993], ["O", 0.309, 0.5726, 0.7676], ["O", 0.3302, 0.9741, 0.728], ["O", 0.2307, 0.5166, 0.8309], ["O", 0.8242, 0.241, 0.9044], ["O", 0.0017, 0.0426, 0.6561], ["O", 0.5015, 0.0069, 0.6552], ["O", 0.5261, 0.1059, 0.8244], ["O", 0.0389, 0.3339, 0.7755], ["O", 0.9206, 0.565, 0.7326], ["Ho", 0.8312, 0.3936, 0.8748], ["O", 0.8316, 0.1215, 0.7164], ["Ho", 0.2076, 0.0874, 0.7434], ["Ho", 0.2436, 0.2217, 0.8635], ["O", 0.5089, 0.4719, 0.9597], ["O", 0.2923, 0.8102, 0.8351], ["O", 0.3378, 0.6743, 0.6552], ["O", 0.3444, 0.16, 0.9568], ["O", 0.6676, 0.8394, 0.6539], ["Ho", 0.9943, 0.2105, 0.6834], ["Hf", 0.0109, 0.6737, 0.9342], ["Hf", 0.0448, 0.3458, 0.8194], ["O", 0.6527, 0.2544, 0.7321], ["O", 0.3909, 0.2172, 0.71], ["O", 0.5048, 0.9814, 0.9588], ["O", 0.3591, 0.5171, 0.7101], ["O", 0.1621, 0.3327, 0.9598], ["O", 0.8615, 0.7248, 0.7915], ["Ho", 0.1637, 0.1678, 0.9355], ["O", 0.6394, 0.665, 0.8442], ["O", 0.2095, 0.0289, 0.84], ["Ho", 0.5243, 0.3611, 0.7432], ["O", 0.2487, 0.6947, 0.7143], ["Ho", 0.3296, 0.9755, 0.9293], ["Ho", 0.184, 0.6451, 0.8699], ["Ho", 0.1542, 0.7664, 0.7462], ["O", 0.7899, 0.8413, 0.7099], ["O", 0.7429, 0.4757, 0.8424], ["O", 0.9927, 0.9949, 0.9575], ["O", 0.7618, 0.9963, 0.9185]]}, "definitions": "The barrier for holes is the channel's valence edge less the insulator's, and that for electrons is the insulator's conduction edge less the channel's. By our own rule, the glass's valence edge passes over one filled level for every 20 anions, which in oxides usually puts it 0.2 to 0.7 eV under the highest, and with nitrogen can put it further. Its conduction edge passes over up to as many empty levels that are spread over fewer than ten atoms.", "run_times": ["r²SCAN and HSE06 on the channel's crystal in our DFT code (4 atoms): 11 s on 16 vCPUs (Intel Xeon).", "melt, quench and vibrations of the glass with PET-MAD, 6 runs (100 atoms): 1,640 to 2,567 s each on 4 vCPUs (AMD EPYC).", "r²SCAN relaxation of the glass in our DFT code, 6 runs (100 atoms): 196 to 1,130 s each on 16 vCPUs (Intel Xeon).", "levels of the glass in our DFT code, once with HSE06 and twice with dielectric-dependent PBE0, 6 runs (100 atoms): 489 to 712 s each on 16 vCPUs (AMD EPYC, Intel Xeon).", "melt and quench of the insulator on the channel with PET-MAD, 10 runs (285 atoms): 786 to 1,831 s each on 16 vCPUs (AMD EPYC, Intel Xeon).", "r²SCAN relaxation of the stack in our DFT code, 10 runs (375 atoms): 547 to 1,899 s each on 16 vCPUs (AMD EPYC, Intel Xeon)."]}